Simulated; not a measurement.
{"formula": "Mg4CdS5", "space_group": "I-4m2", "property": "electric field gradients and quadrupole couplings", "method": {"name": "r²SCAN", "program": "dft", "known_error": "In our tests on 74 crystals, 83 quadrupole couplings of various elements lay typically 10% from the measured ones, and within 25% four times in five, though small ones can be far off."}, "notes": ["The gradients are for atoms at rest. Vzz is the tensor's principal value of largest size. A coupling is the size of eQVzz/h, for the isotope's tabulated quadrupole moment Q (Stone, IAEA, INDC(NDS)-0833, 2021). A site's number counts its element's sites in the structure's order.", "The remaining notes are on the crystal's structure and ground state.", "The gap in r²SCAN is typically 20 to 30% too narrow, by our tests."], "values": {"sites": {"Mg1": {"Vzz_1e21_V_per_m2": 0.117, "asymmetry": 0.01, "Vzz_axis": "along c", "isotope": "25Mg", "quadrupole_coupling_size_MHz": 0.562, "highest_NQR_line_MHz": 0.169}, "Mg2": {"Vzz_1e21_V_per_m2": 0.119, "asymmetry": 0.21, "Vzz_axis": "along c", "isotope": "25Mg", "quadrupole_coupling_size_MHz": 0.575, "highest_NQR_line_MHz": 0.171}, "Cd": {"Vzz_1e21_V_per_m2": -2.36, "asymmetry": 0.0}, "S1": {"Vzz_1e21_V_per_m2": -0.23, "asymmetry": 0.0, "isotope": "33S", "quadrupole_coupling_size_MHz": 0.378, "highest_NQR_line_MHz": 0.189}, "S2": {"Vzz_1e21_V_per_m2": -3.25, "asymmetry": 0.53, "isotope": "33S", "quadrupole_coupling_size_MHz": 5.46, "highest_NQR_line_MHz": 2.86}, "S3": {"Vzz_1e21_V_per_m2": -0.26, "asymmetry": 0.11, "isotope": "33S", "quadrupole_coupling_size_MHz": 0.433, "highest_NQR_line_MHz": 0.217}}}, "structure": {"cell": {"a": 4.037, "c": 28.479}, "sites": [["Mg", "4e", 0, 0, 0.2009], ["Mg", "4e", 0, 0, 0.3974], ["Cd", "2a", 0, 0, 0], ["S", "2c", 0, 0.5, 0.25], ["S", "4f", 0, 0.5, 0.054], ["S", "4f", 0, 0.5, 0.6517]], "relaxed_in": "r²SCAN", "starting_structure": "a calculated one, made by putting other elements into a structure from the Materials Project or the Crystallography Open Database and relaxing it with the learned potential PET-OMat"}, "ground_state": {"method": "r²SCAN", "program": "dft", "energy_above_hull_meV_per_atom": 27, "magnetic_order": "none"}, "notes_on_the_results": {"notes": ["The remaining notes are on the crystal's structure and ground state.", "Another structure of this formula, one from Alexandria in space group P3m1, lies 5 meV per atom below the crystal."]}, "run_times": {"this_property": ["r²SCAN single point with electric field gradients (10 atoms, 243 k-points): 10 s on 4 vCPUs (AMD EPYC)."]}}